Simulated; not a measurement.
{"formula": "La5AuIn2", "space_group": "Pbam", "property": "Bader charges", "method": {"name": "r²SCAN, with Bader's analysis of the density", "program": "our DFT code", "known_error": "In our tests on over 100 crystals, our DFT code's and VASP's mean charges of an element differed by 0.01 e in the median, and by about 0.3 e at most, in perchlorates, where our DFT code's match a calculation with all the electrons."}, "notes": ["Sites are numbered by element in the order of the structure's list, and are given only where an element's atoms differ by 0.05 e or more.", "A Bader charge is not an oxidation state: in a salt it's usually smaller, and in an alloy it also counts how the atoms share the space.", "Our own script averages the atoms' charges, and gives any maximum of the density on a bond between two like atoms of a non-metal or metalloid to those atoms.", "Electrons between the atoms, as in an electride, count as an atom's unless the density has a maximum there.", "The values leave out spin–orbit coupling."], "structure": {"cell": {"a": 7.116, "b": 13.609, "c": 5.302}, "sites": [["La", "2a", 0, 0, 0], ["La", "4g", 0.1295, 0.2822, 0], ["La", "4h", 0.1536, 0.5909, 0.5], ["Au", "2c", 0, 0.5, 0], ["In", "4h", 0.1119, 0.8467, 0.5]], "relaxed_in": "r²SCAN", "starting_structure": "a calculated one from the Alexandria database"}, "values": {"mean_charges_e": {"La": 1.06, "Au": -1.98, "In": -1.67}, "charges_of_unlike_sites_e": {"La1": 1.15, "La2": 0.98, "La3": 1.1}, "mean_basin_volumes_Å3": {"La": 27.9, "Au": 36.1, "In": 40.6}}, "ground_state": {"method": "r²SCAN", "program": "our DFT code", "energy_above_hull_meV_per_atom": 34, "magnetic_order": "none"}, "run_times": {"this_property": ["Our DFT code, r²SCAN single point with Bader charges (16 atoms, 180 k-points): 25 s on 16 vCPUs (AMD EPYC)."]}}